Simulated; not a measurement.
{"formula": "Sc8GaSn2", "space_group": "C2/m", "property": "magnetic ordering temperature, exchange couplings and magnons", "method": {"name": "r²SCAN linear response, with a classical Monte Carlo", "program": "The DFT code and UppASD 6.0.2"}, "notes": ["The spins are turned slightly, with all the electrons free to relax, and the energy is mapped on E = −Σ J e·e over pairs of unit vectors, so a positive J favours parallel spins.", "The model leaves out anisotropy, which can hold a collinear order against a small gain.", "The Curie–Weiss temperature is much rougher than an ordering temperature, and can have the wrong sign where couplings compete.", "A coupling's neighbours are the number of such pairs that an atom of its first site has, on average.", "An element's sites are numbered as they come in the structure.", "The values leave out spin–orbit coupling."], "caution": "Some of these results are doubtful; see the notes after them.", "structure": {"cell": {"a": 18.086, "b": 4.751, "c": 6.188, "beta": 106.07}, "sites": [["Sc", "4i", 0.089, 0, 0.4668], ["Sc", "4i", 0.1518, 0, 0.0069], ["Sc", "4i", 0.2792, 0, 0.6775], ["Sc", "4i", 0.4817, 0, 0.2243], ["Ga", "2a", 0, 0, 0], ["Sn", "4i", 0.3227, 0, 0.2503]], "relaxed_in": "r²SCAN", "starting_structure": "a calculated one from the Alexandria database"}, "values": {"curie_temperature_K": null, "mean_field_temperature_K": null, "curie_weiss_temperature_K": 43, "model_keeps_the_order": false, "magnon_bandwidth_meV": null, "mean_spins_with_what_they_induce_μB": {"Sc1": 0.24, "Sc2": 0.24, "Sc3": 0.32, "Sc4": 0.2}, "chief_couplings": [{"pair": "Sc4–Sc4", "distance_Å": 3.03, "neighbours": 1, "J_meV": 0.83}, {"pair": "Sc4–Sc4", "distance_Å": 3.29, "neighbours": 1, "J_meV": 2.11}, {"pair": "Sc2–Sc3", "distance_Å": 3.11, "neighbours": 2, "J_meV": 4.58}, {"pair": "Sc2–Sc3", "distance_Å": 4.15, "neighbours": 1, "J_meV": -2.49}, {"pair": "Sc1–Sc4", "distance_Å": 3.17, "neighbours": 2, "J_meV": 0.71}, {"pair": "Sc1–Sc4", "distance_Å": 3.51, "neighbours": 2, "J_meV": 1.17}, {"pair": "Sc3–Sc3", "distance_Å": 3.21, "neighbours": 2, "J_meV": 5.84}, {"pair": "Sc3–Sc3", "distance_Å": 4.75, "neighbours": 2, "J_meV": -2.54}, {"pair": "Sc1–Sc2", "distance_Å": 3.22, "neighbours": 1, "J_meV": 0.86}, {"pair": "Sc2–Sc4", "distance_Å": 3.41, "neighbours": 2, "J_meV": 0.84}, {"pair": "Sc1–Sc1", "distance_Å": 5.82, "neighbours": 2, "J_meV": 1.52}]}, "ground_state": {"method": "r²SCAN", "program": "dft", "energy_above_hull_meV_per_atom": 115, "magnetic_order": "ferromagnetic", "kind_of_order_is_decided_in_this_method": false}, "notes_on_the_results": {"notes": ["No d or f shell in it has a moment of over 0.25 μB, so the model takes the atoms with the largest moments for its spins. Such moments needn't act as rigid spins, so its temperatures may be far off.", "In this calculation it is a metal.", "All of one atom's couplings add up to: Sc1 +8.18, Sc2 +11.4, Sc3 +14.2, Sc4 +9.54 meV. The model fades them out between 12 and 24 Å, and each sum is of the faded ones, though the chief couplings are given whole. Couplings that aren't listed change these sums markedly.", "Cooled in UppASD, the model ends in a spiral or canted state, 0.98 meV per spin below this order. That gain is 15.3% of the cooled state's energy. In that state the Sc1–Sc1 pairs at 5.82 Å that are parallel in this order have a mean cosine of +0.12, and the Sc1–Sc3 pairs at 6.47 Å that are parallel in this order have a mean cosine of −0.06.", "In a classical Monte Carlo (UppASD) the cooled state orders at 36 K, against 67 K in mean field. Since that state isn't the collinear order that was calculated, neither of its temperatures is given as a value. Couplings from small turns may not hold so far from the calculated order, so they suggest only that turning some spins would lower it. Moments this small change their size as they turn, which the model leaves out, so the temperatures may be wrong by a factor of two or more.", "The response is on a k-mesh of 405 points, with a smearing of 0.1 eV.", "A metal's distant couplings converge slowly. In our test on 142 metals of up to 16 atoms, by the force theorem, a k-mesh 1.5 times as fine, with the couplings faded out by 36 Å, changed the mean-field temperature by a median 1%. It changed those stiffnesses and magnon speeds that we would give as values by a median 3%, and one in ten by over 14%, and it reversed the order's stability against small turns in 9 of the metals.", "The remaining notes are on the crystal's structure and ground state.", "The magnetic order is undecided, since the lowest states are too close to rank with confidence. DFT often gives a metal weak moments that the real one lacks, so this one's may not be real."]}, "run_times": {"this_property": ["r²SCAN single point (11 atoms, 72 k-points, spin-polarised, light settings): 39 s on 4 vCPUs (Intel Xeon).", "r²SCAN single point with exchange couplings (11 atoms, 405 k-points, spin-polarised): 24 min on 60 vCPUs (Intel Xeon).", "UppASD, classical Heisenberg Monte Carlo temperature scan with the model's ground state (8 spins and 7,243 couplings per cell, supercells of some thousands of spins): 20 min on 4 vCPUs (AMD EPYC).", "Together these used 25 vCPU-hours."]}}